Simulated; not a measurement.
{"material": "amorphous Ga₂O₃ on SiGe₃", "family": "amorphous insulators on silicon, germanium and other cubic channels", "design": {"channel": "SiGe3", "host": "Ga", "guest": null, "share": 0.3, "nitrogen": 0}, "what": "one periodic stack of amorphous Ga₂O₃ and SiGe₃(001), with two interfaces", "formula": "Ga58Ge64O103Si24", "method": "A stack is periodic, with two abrupt interfaces on SiGe₃(001), and has no native oxide, interlayer, hydrogen or fixed charge. The insulator has just enough extra anions to take the electrons of the faces' cut bonds. The channel is an unstrained, ordered cell of eight atoms, and not a random alloy. The insulator was melted and quenched between the faces by the learned potential PET-MAD, with every mass set to 25 u, under restraints that keep the channel whole, its back bonds free of anions, the anions apart and the film unpolarised. Then r²SCAN relaxed it for up to about eight steps at one k-point, with the channel's inner planes held, and lined up the two sides by the potentials at their atoms. The insulator's edges are medians over 6 cells of the glass alone, which PET-MAD quenched and r²SCAN relaxed. They are from PBE0 with 1/ε∞ of exact exchange, in one snapshot of PET-MAD's zero-point and 300 K vibrations. The channel's edges are HSE06's at r²SCAN's lattice, with the valence edge raised as spin–orbit coupling raises r²SCAN's. The code is our DFT code, but for the channel's lattice and spin–orbit shift and the glass's ε∞, which are VASP's.", "check_against_measurements": {"summary": "This method failed its check, against internal photoemission from one group on 12 channels and photoemission from seven groups on silicon. Between channels, a change in the insulator's conduction edge over the channel's valence edge was 0.68 eV off (root mean square), where 0.5 was allowed and predicting no change gives 0.70. A change of insulator was 0.69 eV off for electrons, against 0.64, and 0.87 for holes, against 0.92. Without silica, both were about twice as far off as predicting no change. Against internal photoemission, the conduction edges of insulators other than silica lay 0.5 eV too low on silicon, on average, and 0.5 eV too high on germanium. Barriers for holes were 0.7 eV too high on average, and Al₂O₃'s and HfO₂'s on silicon 0.9 to 2.3 eV too high. Nine of the alloy channels weren't compared, SiGe among them. The channel's gap, which the barrier for electrons subtracts, is unchecked, as are the density, the permittivity and the bonds.", "properties": {}}, "caveats": ["The potential feels no long-range field, and it sets where the ions near the interface end up, and so the interface's dipole. Melting eight pairs again in r²SCAN moved their mean barriers by up to 0.7 eV, and the standard errors leave that out.", "A stack has a gap if r²SCAN gives it over 0.3 eV at its one k-point. The others are averaged in, and the mean is unsound if they are the majority.", "By our own rule, a cell is partly crystallised if its cations' strongest Bragg peak is over half a perfect crystal's. Glassy ones have 0.15 to 0.4 of it, and some lie between.", "The hybrid's gaps of these glasses can miss those of real films by about 2 eV either way. Silica's is 9.9 eV against a measured 8.9 (Afanas'ev and Stesmans, 2000)."], "this_stack": {"electron_barrier_ev": -0.495, "hole_barrier_ev": 4.363, "r2scan_gap_at_one_k_point_ev": 0.254}, "mean_of_all_stacks": {"electron_barrier_ev": -0.103, "hole_barrier_ev": 3.971, "percent_with_a_gap": 50.0}, "partly_crystallised": false, "strongest_bragg_peak_of_the_cations": 0.201, "mean_atom_of_the_channel_faces": {"bonds_to_insulator_anions": 2.125, "bonds_to_insulator_cations": 0.062, "bonds_along_the_face": 0.0, "share_with_under_four_bonds": 0.062}, "largest_force_left_ev_angstrom": 0.112, "quench_ps": 13.8, "structure_from_learned_potential": {"lattice_angstrom": [[11.229, 0.0, 0.0], [0.0, 11.229, 0.0], [0.0, 0.0, 32.596]], "sites_fractional": [["Ge", 0.0318, 0.0119, 0.4258], ["Ge", 0.2349, 0.2318, 0.4312], ["Ge", 0.9968, 0.4741, 0.4429], ["Ge", 0.2959, 0.7728, 0.4281], ["Ge", 0.5178, 0.9813, 0.4293], ["Ge", 0.7452, 0.2382, 0.4244], ["Ge", 0.5261, 0.5077, 0.4314], ["Ge", 0.7325, 0.7215, 0.429], ["Ge", 0.3846, 0.1208, 0.3905], ["Ge", 0.3846, 0.617, 0.3868], ["Ge", 0.8823, 0.1161, 0.3849], ["Ge", 0.8942, 0.6191, 0.3925], ["Si", 0.1261, 0.375, 0.3899], ["Si", 0.1442, 0.874, 0.3857], ["Si", 0.6381, 0.3835, 0.385], ["Si", 0.6349, 0.8658, 0.3835], ["Si", 0.2574, 0.0043, 0.3449], ["Si", 0.2477, 0.4988, 0.3467], ["Si", 0.7512, 0.9975, 0.344], ["Si", 0.7612, 0.5063, 0.3455], ["Ge", 0.003, 0.2537, 0.3451], ["Ge", 0.0059, 0.7536, 0.3466], ["Ge", 0.5036, 0.2548, 0.3467], ["Ge", 0.5018, 0.7483, 0.3434], ["Ge", 0.1264, 0.1236, 0.3014], ["Ge", 0.3736, 0.3764, 0.3014], ["Ge", 0.1264, 0.6236, 0.3014], ["Ge", 0.3736, 0.8764, 0.3014], ["Ge", 0.6264, 0.1236, 0.3014], ["Ge", 0.8736, 0.3764, 0.3014], ["Ge", 0.6264, 0.6236, 0.3014], ["Ge", 0.8736, 0.8764, 0.3014], ["Ge", 0.0014, 0.9986, 0.2574], ["Ge", 0.2486, 0.2514, 0.2574], ["Ge", 0.0014, 0.4986, 0.2574], ["Ge", 0.2486, 0.7514, 0.2574], ["Ge", 0.5014, 0.9986, 0.2574], ["Ge", 0.7486, 0.2514, 0.2574], ["Ge", 0.5014, 0.4986, 0.2574], ["Ge", 0.7486, 0.7514, 0.2574], ["Ge", 0.3736, 0.1236, 0.2143], ["Ge", 0.3736, 0.6236, 0.2143], ["Ge", 0.8736, 0.1236, 0.2143], ["Ge", 0.8736, 0.6236, 0.2143], ["Si", 0.1264, 0.3764, 0.2143], ["Si", 0.1264, 0.8764, 0.2143], ["Si", 0.6264, 0.3764, 0.2143], ["Si", 0.6264, 0.8764, 0.2143], ["Si", 0.2486, 0.9986, 0.1722], ["Si", 0.2486, 0.4986, 0.1722], ["Si", 0.7486, 0.9986, 0.1722], ["Si", 0.7486, 0.4986, 0.1722], ["Ge", 0.0014, 0.2514, 0.1722], ["Ge", 0.0014, 0.7514, 0.1722], ["Ge", 0.5014, 0.2514, 0.1722], ["Ge", 0.5014, 0.7514, 0.1722], ["Ge", 0.1264, 0.1236, 0.1292], ["Ge", 0.3736, 0.3764, 0.1292], ["Ge", 0.1264, 0.6236, 0.1292], ["Ge", 0.3736, 0.8764, 0.1292], ["Ge", 0.6264, 0.1236, 0.1292], ["Ge", 0.8736, 0.3764, 0.1292], ["Ge", 0.6264, 0.6236, 0.1292], ["Ge", 0.8736, 0.8764, 0.1292], ["Ge", 0.9975, 0.0018, 0.0823], ["Ge", 0.2537, 0.2514, 0.0825], ["Ge", 0.0038, 0.4984, 0.0876], ["Ge", 0.2467, 0.7565, 0.0844], ["Ge", 0.492, 0.0064, 0.0847], ["Ge", 0.7463, 0.2492, 0.0845], ["Ge", 0.5025, 0.4972, 0.0816], ["Ge", 0.7423, 0.7548, 0.0854], ["Ge", 0.3594, 0.1123, 0.0357], ["Ge", 0.3652, 0.6234, 0.0393], ["Ge", 0.8492, 0.1076, 0.0386], ["Ge", 0.8665, 0.6139, 0.0476], ["Si", 0.1316, 0.3888, 0.0425], ["Si", 0.136, 0.8906, 0.0393], ["Si", 0.6344, 0.3737, 0.0381], ["Si", 0.6355, 0.8991, 0.0439], ["Si", 0.249, 0.9494, 0.9763], ["Si", 0.2218, 0.5295, 0.9925], ["Si", 0.7471, 0.0402, 0.9715], ["Si", 0.7845, 0.4773, 0.9976], ["Ge", 0.9777, 0.2679, 0.0122], ["Ge", 0.0145, 0.7298, 0.0118], ["Ge", 0.5235, 0.2224, 0.9985], ["Ge", 0.4742, 0.7939, 0.0131], ["O", 0.5938, 0.9604, 0.4786], ["O", 0.5254, 0.8348, 0.8239], ["O", 0.4455, 0.6765, 0.594], ["Ga", 0.4946, 0.3357, 0.5164], ["O", 0.1204, 0.5413, 0.6938], ["O", 0.8341, 0.0942, 0.9375], ["O", 0.4529, 0.1628, 0.6604], ["Ga", 0.5966, 0.219, 0.637], ["O", 0.5069, 0.355, 0.6141], ["Ga", 0.5154, 0.518, 0.8497], ["O", 0.7706, 0.0129, 0.5285], ["O", 0.2024, 0.5374, 0.5453], ["O", 0.7393, 0.0544, 0.7687], ["Ga", 0.5865, 0.4835, 0.64], ["Ga", 0.246, 0.7003, 0.7679], ["Ga", 0.7748, 0.7488, 0.9497], ["O", 0.0954, 0.9993, 0.696], ["O", 0.8008, 0.3871, 0.7941], ["Ga", 0.4225, 0.2474, 0.8257], ["O", 0.6275, 0.1335, 0.4355], ["O", 0.4244, 0.1577, 0.8765], ["Ga", 0.8679, 0.7748, 0.8619], ["O", 0.06, 0.844, 0.6382], ["Ga", 0.0235, 0.4905, 0.5484], ["Ga", 0.9664, 0.9829, 0.6509], ["Ga", 0.8009, 0.594, 0.5734], ["O", 0.0684, 0.177, 0.981], ["Ga", 0.7931, 0.5208, 0.8992], ["Ga", 0.1327, 0.3176, 0.8588], ["O", 0.3348, 0.5967, 0.7367], ["O", 0.5732, 0.2231, 0.7332], ["O", 0.884, 0.3788, 0.9839], ["O", 0.0334, 0.2075, 0.8905], ["O", 0.4659, 0.8276, 0.7446], ["Ga", 0.6032, 0.1362, 0.7819], ["O", 0.993, 0.0941, 0.6056], ["O", 0.2157, 0.2179, 0.8179], ["Ga", 0.0306, 0.6244, 0.7341], ["Ga", 0.6736, 0.9746, 0.6358], ["Ga", 0.7709, 0.3932, 0.5029], ["O", 0.6889, 0.0984, 0.6731], ["O", 0.6775, 0.3513, 0.6612], ["Ga", 0.8833, 0.0053, 0.5697], ["Ga", 0.3335, 0.0864, 0.6304], ["O", 0.6734, 0.4938, 0.8579], ["O", 0.4836, 0.3115, 0.956], ["Ga", 0.2961, 0.5429, 0.683], ["O", 0.7741, 0.236, 0.481], ["Ga", 0.5042, 0.0415, 0.5599], ["Ga", 0.4615, 0.7303, 0.6517], ["O", 0.806, 0.8814, 0.8235], ["Ga", 0.9444, 0.3047, 0.7797], ["O", 0.7993, 0.3472, 0.8939], ["Ga", 0.3262, 0.0374, 0.8881], ["O", 0.9063, 0.5072, 0.7299], ["Ga", 0.0389, 0.7676, 0.588], ["O", 0.1558, 0.7844, 0.7253], ["O", 0.3449, 0.8768, 0.8921], ["O", 0.393, 0.4049, 0.7019], ["Ga", 0.8702, 0.1971, 0.8967], ["O", 0.6222, 0.1114, 0.9757], ["O", 0.8597, 0.4644, 0.5444], ["Ga", 0.0163, 0.9009, 0.7348], ["Ga", 0.7657, 0.5245, 0.7638], ["O", 0.2348, 0.2877, 0.9066], ["Ga", 0.2758, 0.5558, 0.8967], ["O", 0.2817, 0.4929, 0.6265], ["Ga", 0.6942, 0.329, 0.7168], ["O", 0.9343, 0.7449, 0.9632], ["Ga", 0.1275, 0.0539, 0.8082], ["Ga", 0.6844, 0.8642, 0.5153], ["Ga", 0.0346, 0.6757, 0.923], ["O", 0.5342, 0.1666, 0.5219], ["O", 0.5917, 0.2622, 0.8186], ["O", 0.6784, 0.5907, 0.6106], ["O", 0.1829, 0.6909, 0.898], ["O", 0.727, 0.7291, 0.5506], ["O", 0.4581, 0.4177, 0.4679], ["O", 0.0797, 0.3353, 0.7452], ["O", 0.4988, 0.5862, 0.6728], ["O", 0.7593, 0.7045, 0.8963], ["O", 0.1835, 0.4815, 0.8583], ["Ga", 0.3446, 0.3513, 0.6056], ["O", 0.1128, 0.6101, 0.784], ["Ga", 0.288, 0.6253, 0.5913], ["O", 0.2452, 0.993, 0.7705], ["O", 0.1099, 0.622, 0.9813], ["O", 0.2775, 0.6959, 0.4743], ["O", 0.2827, 0.4958, 0.9494], ["O", 0.3575, 0.353, 0.5492], ["O", 0.2977, 0.792, 0.8105], ["Ga", 0.212, 0.3695, 0.5204], ["O", 0.7999, 0.1553, 0.8469], ["O", 0.8261, 0.9381, 0.6186], ["O", 0.4957, 0.5808, 0.797], ["Ga", 0.2405, 0.0419, 0.7172], ["O", 0.9878, 0.1495, 0.7947], ["O", 0.5845, 0.8334, 0.6371], ["O", 0.7279, 0.8969, 0.9648], ["O", 0.5632, 0.8855, 0.5538], ["O", 0.8382, 0.2538, 0.7278], ["O", 0.2708, 0.273, 0.481], ["O", 0.7883, 0.7972, 0.4751], ["O", 0.8841, 0.9703, 0.7014], ["Ga", 0.8625, 0.0408, 0.8097], ["O", 0.3793, 0.884, 0.9818], ["Ga", 0.3983, 0.2931, 0.9111], ["O", 0.9666, 0.6189, 0.5857], ["O", 0.4268, 0.386, 0.8646], ["Ga", 0.944, 0.8208, 0.4966], ["Ga", 0.1756, 0.6783, 0.5146], ["Ga", 0.5538, 0.7321, 0.7792], ["Ga", 0.0222, 0.4051, 0.6964], ["Ga", 0.7941, 0.097, 0.7161], ["O", 0.358, 0.0294, 0.5808], ["O", 0.9052, 0.6567, 0.8216], ["Ga", 0.5946, 0.7431, 0.5847], ["O", 0.616, 0.0936, 0.5998], ["O", 0.2699, 0.0691, 0.9434], ["O", 0.307, 0.9665, 0.6707], ["O", 0.8469, 0.4349, 0.4539], ["O", 0.0078, 0.9353, 0.79], ["Ga", 0.164, 0.8591, 0.8918], ["O", 0.4214, 0.625, 0.8796], ["O", 0.4555, 0.0812, 0.7954], ["Ga", 0.7267, 0.3288, 0.842], ["O", 0.0007, 0.8179, 0.8884], ["O", 0.6326, 0.4102, 0.5291], ["O", 0.152, 0.8803, 0.9487], ["O", 0.0908, 0.338, 0.5628], ["Ga", 0.0375, 0.5481, 0.8344], ["O", 0.7108, 0.6819, 0.7699], ["O", 0.2946, 0.712, 0.655], ["O", 0.0203, 0.6806, 0.4989], ["O", 0.3951, 0.884, 0.4442], ["O", 0.9283, 0.757, 0.7353], ["Ga", 0.4054, 0.7719, 0.855], ["O", 0.6237, 0.6242, 0.4515], ["O", 0.7516, 0.5628, 0.9571], ["Ga", 0.846, 0.769, 0.7832], ["O", 0.2794, 0.1965, 0.7236], ["Ga", 0.4274, 0.2477, 0.7075], ["O", 0.6289, 0.4657, 0.7383], ["Ga", 0.14, 0.1802, 0.9334], ["Ga", 0.4008, 0.9237, 0.7855], ["Ga", 0.6666, 0.1104, 0.4932], ["O", 0.1775, 0.0059, 0.8613], ["Ga", 0.4554, 0.4821, 0.7509], ["O", 0.071, 0.4472, 0.4912], ["Ga", 0.2259, 0.2955, 0.7666], ["O", 0.9882, 0.9566, 0.473], ["O", 0.9643, 0.8706, 0.5519], ["Ga", 0.0753, 0.2471, 0.6108], ["O", 0.1937, 0.7488, 0.5686], ["O", 0.0112, 0.3847, 0.8257], ["Ga", 0.1966, 0.836, 0.6715], ["O", 0.9959, 0.32, 0.6518], ["O", 0.2407, 0.2273, 0.6236], ["O", 0.3773, 0.3516, 0.7808], ["O", 0.1139, 0.1357, 0.4427], ["O", 0.9592, 0.5564, 0.893]]}, "structure_after_r2scan": {"lattice_angstrom": [[11.229, 0.0, 0.0], [0.0, 11.229, 0.0], [0.0, 0.0, 32.596]], "sites_fractional": [["Ge", 0.0295, 0.0096, 0.4261], ["Ge", 0.2281, 0.229, 0.4309], ["Ge", 0.9878, 0.4686, 0.4385], ["Ge", 0.2887, 0.7749, 0.4263], ["Ge", 0.5084, 0.9797, 0.4275], ["Ge", 0.7427, 0.2386, 0.4245], ["Ge", 0.5231, 0.509, 0.4293], ["Ge", 0.7267, 0.7222, 0.4282], ["Ge", 0.3813, 0.1235, 0.3909], ["Ge", 0.3802, 0.6181, 0.3867], ["Ge", 0.8789, 0.1141, 0.3863], ["Ge", 0.8905, 0.6225, 0.3923], ["Si", 0.1236, 0.3701, 0.3889], ["Si", 0.1414, 0.8771, 0.385], ["Si", 0.6374, 0.3829, 0.385], ["Si", 0.6309, 0.8663, 0.3836], ["Si", 0.2573, 0.0053, 0.3443], ["Si", 0.2456, 0.498, 0.346], ["Si", 0.7496, 0.9963, 0.3438], ["Si", 0.7599, 0.5057, 0.3451], ["Ge", 0.0002, 0.2495, 0.3445], ["Ge", 0.0056, 0.7544, 0.3459], ["Ge", 0.503, 0.2544, 0.3462], ["Ge", 0.5002, 0.7474, 0.3429], ["Ge", 0.1264, 0.1236, 0.3014], ["Ge", 0.3736, 0.3764, 0.3014], ["Ge", 0.1264, 0.6236, 0.3014], ["Ge", 0.3736, 0.8764, 0.3014], ["Ge", 0.6264, 0.1236, 0.3014], ["Ge", 0.8736, 0.3764, 0.3014], ["Ge", 0.6264, 0.6236, 0.3014], ["Ge", 0.8736, 0.8764, 0.3014], ["Ge", 0.0014, 0.9986, 0.2574], ["Ge", 0.2486, 0.2514, 0.2574], ["Ge", 0.0014, 0.4986, 0.2574], ["Ge", 0.2486, 0.7514, 0.2574], ["Ge", 0.5014, 0.9986, 0.2574], ["Ge", 0.7486, 0.2514, 0.2574], ["Ge", 0.5014, 0.4986, 0.2574], ["Ge", 0.7486, 0.7514, 0.2574], ["Ge", 0.3736, 0.1236, 0.2143], ["Ge", 0.3736, 0.6236, 0.2143], ["Ge", 0.8736, 0.1236, 0.2143], ["Ge", 0.8736, 0.6236, 0.2143], ["Si", 0.1264, 0.3764, 0.2143], ["Si", 0.1264, 0.8764, 0.2143], ["Si", 0.6264, 0.3764, 0.2143], ["Si", 0.6264, 0.8764, 0.2143], ["Si", 0.2486, 0.9986, 0.1722], ["Si", 0.2486, 0.4986, 0.1722], ["Si", 0.7486, 0.9986, 0.1722], ["Si", 0.7486, 0.4986, 0.1722], ["Ge", 0.0014, 0.2514, 0.1722], ["Ge", 0.0014, 0.7514, 0.1722], ["Ge", 0.5014, 0.2514, 0.1722], ["Ge", 0.5014, 0.7514, 0.1722], ["Ge", 0.1264, 0.1236, 0.1292], ["Ge", 0.3736, 0.3764, 0.1292], ["Ge", 0.1264, 0.6236, 0.1292], ["Ge", 0.3736, 0.8764, 0.1292], ["Ge", 0.6264, 0.1236, 0.1292], ["Ge", 0.8736, 0.3764, 0.1292], ["Ge", 0.6264, 0.6236, 0.1292], ["Ge", 0.8736, 0.8764, 0.1292], ["Ge", 0.9946, 0.0032, 0.0827], ["Ge", 0.2512, 0.2534, 0.0825], ["Ge", 0.0032, 0.499, 0.0877], ["Ge", 0.2454, 0.7568, 0.0846], ["Ge", 0.4876, 0.008, 0.0842], ["Ge", 0.7441, 0.2501, 0.0845], ["Ge", 0.4999, 0.4996, 0.0822], ["Ge", 0.7394, 0.7561, 0.0866], ["Ge", 0.3552, 0.116, 0.0343], ["Ge", 0.3647, 0.6255, 0.0384], ["Ge", 0.8482, 0.1109, 0.0382], ["Ge", 0.863, 0.6156, 0.0485], ["Si", 0.1295, 0.3899, 0.0415], ["Si", 0.1317, 0.8902, 0.0398], ["Si", 0.6302, 0.3768, 0.0387], ["Si", 0.6359, 0.9009, 0.0444], ["Si", 0.2475, 0.9604, 0.9801], ["Si", 0.2177, 0.533, 0.9935], ["Si", 0.7425, 0.0454, 0.9731], ["Si", 0.7808, 0.4793, 0.9994], ["Ge", 0.9743, 0.2718, 0.0123], ["Ge", 0.0105, 0.731, 0.0135], ["Ge", 0.5197, 0.2272, 0.9996], ["Ge", 0.469, 0.804, 0.0163], ["O", 0.5843, 0.9648, 0.4777], ["O", 0.5154, 0.8378, 0.8245], ["O", 0.4273, 0.6823, 0.5925], ["Ga", 0.4766, 0.3382, 0.5134], ["O", 0.1087, 0.5452, 0.6944], ["O", 0.8247, 0.1002, 0.9374], ["O", 0.4324, 0.1666, 0.6606], ["Ga", 0.5763, 0.22, 0.6363], ["O", 0.4865, 0.3553, 0.6135], ["Ga", 0.5035, 0.5246, 0.8508], ["O", 0.7564, 0.0175, 0.5288], ["O", 0.1908, 0.5451, 0.5437], ["O", 0.7235, 0.0606, 0.7693], ["Ga", 0.569, 0.484, 0.6374], ["Ga", 0.2318, 0.7063, 0.7678], ["Ga", 0.7689, 0.7529, 0.9519], ["O", 0.0756, 0.009, 0.6969], ["O", 0.7876, 0.3942, 0.7942], ["Ga", 0.4101, 0.2573, 0.8269], ["O", 0.6182, 0.1405, 0.4347], ["O", 0.4095, 0.1659, 0.8759], ["Ga", 0.8566, 0.7834, 0.8642], ["O", 0.0425, 0.8486, 0.6389], ["Ga", 0.0082, 0.5063, 0.5432], ["Ga", 0.9497, 0.9892, 0.6511], ["Ga", 0.7855, 0.5988, 0.5723], ["O", 0.0561, 0.1754, 0.9797], ["Ga", 0.7823, 0.5268, 0.901], ["Ga", 0.1195, 0.3249, 0.8597], ["O", 0.3231, 0.6044, 0.7368], ["O", 0.5532, 0.2274, 0.7333], ["O", 0.8797, 0.3828, 0.9838], ["O", 0.0222, 0.2148, 0.8906], ["O", 0.4595, 0.8347, 0.745], ["Ga", 0.5872, 0.1422, 0.7822], ["O", 0.9765, 0.1014, 0.6054], ["O", 0.1982, 0.224, 0.8179], ["Ga", 0.0185, 0.6304, 0.734], ["Ga", 0.6555, 0.977, 0.6351], ["Ga", 0.758, 0.3951, 0.5007], ["O", 0.668, 0.0991, 0.6732], ["O", 0.6574, 0.3525, 0.6603], ["Ga", 0.8686, 0.0104, 0.5694], ["Ga", 0.3148, 0.0908, 0.6295], ["O", 0.661, 0.5002, 0.8594], ["O", 0.4779, 0.3129, 0.9558], ["Ga", 0.2849, 0.5483, 0.6826], ["O", 0.7671, 0.2357, 0.482], ["Ga", 0.4865, 0.0438, 0.5576], ["Ga", 0.446, 0.7319, 0.6497], ["O", 0.7952, 0.8875, 0.8244], ["Ga", 0.9304, 0.3112, 0.7811], ["O", 0.7894, 0.3548, 0.8941], ["Ga", 0.3154, 0.0434, 0.8889], ["O", 0.8924, 0.5146, 0.7288], ["Ga", 0.0216, 0.7704, 0.5884], ["O", 0.1413, 0.7906, 0.7253], ["O", 0.3342, 0.8836, 0.8917], ["O", 0.3758, 0.4101, 0.7031], ["Ga", 0.8594, 0.2049, 0.898], ["O", 0.6162, 0.1145, 0.977], ["O", 0.8446, 0.4764, 0.5404], ["Ga", 0.0001, 0.9081, 0.7353], ["Ga", 0.7513, 0.5277, 0.7622], ["O", 0.2231, 0.2955, 0.9068], ["Ga", 0.2637, 0.5627, 0.8978], ["O", 0.2666, 0.4969, 0.6261], ["Ga", 0.6744, 0.3312, 0.7157], ["O", 0.9285, 0.7486, 0.9648], ["Ga", 0.1142, 0.0602, 0.8092], ["Ga", 0.6726, 0.8698, 0.5141], ["Ga", 0.0253, 0.679, 0.9246], ["O", 0.5169, 0.1688, 0.5208], ["O", 0.5788, 0.269, 0.8185], ["O", 0.6594, 0.5907, 0.6081], ["O", 0.1716, 0.6981, 0.899], ["O", 0.7127, 0.7349, 0.5506], ["O", 0.4476, 0.4242, 0.466], ["O", 0.0625, 0.3407, 0.7453], ["O", 0.4807, 0.5863, 0.6703], ["O", 0.7502, 0.7093, 0.8982], ["O", 0.1714, 0.4893, 0.8589], ["Ga", 0.325, 0.3554, 0.6033], ["O", 0.0994, 0.6163, 0.7842], ["Ga", 0.2716, 0.6252, 0.5894], ["O", 0.2313, 0.9989, 0.7703], ["O", 0.1052, 0.6253, 0.9816], ["O", 0.2602, 0.6997, 0.4727], ["O", 0.2768, 0.4998, 0.9495], ["O", 0.3413, 0.3614, 0.5476], ["O", 0.2887, 0.7975, 0.8098], ["Ga", 0.1952, 0.3738, 0.5178], ["O", 0.788, 0.1637, 0.8476], ["O", 0.8101, 0.9463, 0.6189], ["O", 0.4851, 0.584, 0.7974], ["Ga", 0.2218, 0.0485, 0.7172], ["O", 0.9715, 0.1554, 0.7946], ["O", 0.5696, 0.8341, 0.6359], ["O", 0.7238, 0.903, 0.963], ["O", 0.5474, 0.8891, 0.5522], ["O", 0.8178, 0.2575, 0.7272], ["O", 0.2646, 0.276, 0.4807], ["O", 0.7787, 0.7986, 0.4755], ["O", 0.8664, 0.9743, 0.7016], ["Ga", 0.8465, 0.0483, 0.8105], ["O", 0.3759, 0.8876, 0.9822], ["Ga", 0.3864, 0.2991, 0.9126], ["O", 0.9489, 0.6223, 0.5873], ["O", 0.4154, 0.3928, 0.8655], ["Ga", 0.9314, 0.819, 0.4976], ["Ga", 0.1658, 0.69, 0.5147], ["Ga", 0.5427, 0.7364, 0.78], ["Ga", 0.0079, 0.4107, 0.6962], ["Ga", 0.7748, 0.1002, 0.7159], ["O", 0.343, 0.0304, 0.5808], ["O", 0.896, 0.6659, 0.8237], ["Ga", 0.5769, 0.7475, 0.5825], ["O", 0.595, 0.0947, 0.5995], ["O", 0.2656, 0.0789, 0.9436], ["O", 0.2859, 0.973, 0.6705], ["O", 0.8381, 0.4291, 0.4513], ["O", 0.9961, 0.9424, 0.7904], ["Ga", 0.1523, 0.8678, 0.895], ["O", 0.408, 0.6314, 0.8793], ["O", 0.4414, 0.0846, 0.7957], ["Ga", 0.7138, 0.336, 0.8428], ["O", 0.99, 0.8246, 0.8904], ["O", 0.6193, 0.4045, 0.5274], ["O", 0.1493, 0.893, 0.9508], ["O", 0.0736, 0.3499, 0.5615], ["Ga", 0.0254, 0.5553, 0.8359], ["O", 0.6997, 0.6845, 0.7709], ["O", 0.2812, 0.7164, 0.6563], ["O", 0.0057, 0.6773, 0.5062], ["O", 0.3879, 0.884, 0.4444], ["O", 0.9156, 0.7627, 0.7369], ["Ga", 0.3938, 0.7785, 0.8554], ["O", 0.6203, 0.6236, 0.4512], ["O", 0.7453, 0.5668, 0.9588], ["Ga", 0.8338, 0.7723, 0.785], ["O", 0.2602, 0.2033, 0.7238], ["Ga", 0.4082, 0.2525, 0.7073], ["O", 0.6134, 0.4689, 0.7379], ["Ga", 0.1316, 0.1839, 0.9332], ["Ga", 0.3881, 0.9289, 0.7851], ["Ga", 0.6521, 0.1165, 0.4918], ["O", 0.1654, 0.012, 0.8619], ["Ga", 0.4394, 0.4869, 0.7518], ["O", 0.0602, 0.45, 0.4886], ["Ga", 0.2089, 0.3019, 0.7671], ["O", 0.9971, 0.9434, 0.4733], ["O", 0.948, 0.8745, 0.5528], ["Ga", 0.0571, 0.2559, 0.6084], ["O", 0.1784, 0.7539, 0.5703], ["O", 0.9993, 0.3927, 0.8258], ["Ga", 0.1808, 0.839, 0.671], ["O", 0.9837, 0.325, 0.6517], ["O", 0.2224, 0.2311, 0.6213], ["O", 0.3606, 0.3575, 0.7817], ["O", 0.1087, 0.1338, 0.4446], ["O", 0.9491, 0.5614, 0.8939]]}, "definitions": "The barrier for holes is the channel's valence edge less the insulator's, and that for electrons is the insulator's conduction edge less the channel's. By our own rule, the glass's valence edge passes over one filled level for every 20 anions, which in oxides usually puts it 0.2 to 0.7 eV under the highest, and with nitrogen can put it further. Its conduction edge passes over up to as many empty levels that are spread over fewer than ten atoms.", "run_times": ["r²SCAN and HSE06 on the channel's crystal in our DFT code (8 atoms): 227 s on 16 vCPUs (AMD EPYC).", "melt, quench and vibrations of the glass with PET-MAD, 6 runs (125 atoms): 2,142 to 2,286 s each on 4 vCPUs (AMD EPYC).", "r²SCAN relaxation of the glass in our DFT code, 6 runs (125 atoms): 135 to 645 s each on 16 vCPUs (AMD EPYC, Intel Xeon).", "levels of the glass in our DFT code, once with HSE06 and twice with dielectric-dependent PBE0, 6 runs (125 atoms): 434 to 827 s each on 16 vCPUs (AMD EPYC).", "melt and quench of the insulator on the channel with PET-MAD, 10 runs (249 atoms): 678 to 1,497 s each on 16 vCPUs (AMD EPYC, Intel Xeon).", "r²SCAN relaxation of the stack in our DFT code, 10 runs (249 atoms): 292 to 657 s each on 16 vCPUs (AMD EPYC, Intel Xeon)."]}